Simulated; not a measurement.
{"formula": "MgZrRhIn", "space_group": "F-43m", "property": "band gap", "method": {"name": "HSE06, without phonons or spin–orbit coupling, but for the values that name the coupling", "program": "dft", "known_error": "In our tests on 13 compounds of Ru, Rh or Os without moments, to which it gave under 2.3 eV, HSE06's gap was always wider than the measured one, by 0.35 eV on average."}, "values": {"band_gap_eV": 0.72, "gap_type": "indirect", "valence_top_at": "L", "conduction_bottom_at": "X", "least_direct_gap_eV": 1.57, "least_direct_gap_at": "X", "band_gap_with_spin_orbit_eV": 0.71}, "structure": {"cell": {"a": 6.599}, "sites": [["Mg", "4a", 0, 0, 0], ["Zr", "4c", 0.25, 0.25, 0.25], ["Rh", "4b", 0.5, 0.5, 0.5], ["In", "4d", 0.75, 0.75, 0.75]], "relaxed_in": "r²SCAN", "starting_structure": "a calculated one from the Open Quantum Materials Database"}, "ground_state": {"method": "r²SCAN", "program": "dft", "energy_above_hull_meV_per_atom": 66, "band_gap_eV": 0.56, "magnetic_order": "none"}, "notes_on_the_results": {"notes": ["The gap with spin–orbit coupling is HSE06's, less the 0.01 eV that the coupling takes from the gap in r²SCAN on this structure."]}, "run_times": {"this_property": ["HSE06 single point with band energies (4 atoms, 6×6×6 k-mesh, bands at 1 k-point): 8 s on 16 vCPUs (AMD EPYC).", "r²SCAN+SOC single point with band energies (4 atoms, 6×6×6 k-mesh, with a search for the band edges over many further k-points): 10 s on 4 vCPUs (Intel Xeon).", "Together these used 2.8 vCPU-minutes.", "Of these, the runs added for a study of the band edges with spin–orbit coupling (methods run: r²SCAN+SOC) used 40 vCPU-seconds.", "A calculation may also rest on runs that weren't added for it."]}}